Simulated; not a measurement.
{"formula": "ZnGaPS", "space_group": "R3m", "property": "Pockels effect", "method": {"name": "r²SCAN perturbation theory for χ⁽²⁾, the Raman tensors, the Born charges and the vibrations at Γ, in a clamped cell at 0 K and at low optical frequency", "program": "The DFT code, with our own scripts for combining those by Veithen, Gonze and Ghosez's formula", "known_error": "In our tests on ten bulk crystals with gaps over 1.5 eV in r²SCAN, a main entry was typically 16% from the measured one and 0.6 to 1.3 times it, but three or four times off against films of AlN and GaN, and other entries were rougher."}, "notes": ["r is in Voigt's notation, with x along a and z along c. Symmetry gives the entries that aren't listed, and all change sign in the inverted crystal.", "Each largest value is over all polarisations of the light and directions of the field. The field's sense, which isn't given, is the one that makes r positive, and its parts' signs follow that.", "A field E changes the refractive index n by −n³rE/2.", "The remaining notes are on the crystal's structure and ground state.", "The gap in r²SCAN is typically 20 to 30% too narrow, by our tests."], "structure": {"cell": {"a": 3.834, "c": 18.836}, "sites": [["Zn", "3a", 0, 0, 0], ["Ga", "3a", 0, 0, 0.4972], ["P", "3a", 0, 0, 0.1242], ["S", "3a", 0, 0, 0.6218]], "relaxed_in": "r²SCAN", "starting_structure": "a calculated one from the Materials Project"}, "values": {"largest_r_pm_per_V": 1.9, "largest_n3r_pm_per_V": 37.5, "largest_n3r_over_the_permittivity_along_the_field_pm_per_V": 3.72, "of_the_largest_r": {"light_polarised": "at θ = 67° from z and φ = −30° from x", "field": "at θ = 73° from z and φ = −30° from x", "electrons_part_pm_per_V": 1.9, "ions_part_pm_per_V": 0.0, "clamped_permittivity_along_the_field": 10.1, "vibrations_that_give_most": [{"frequency_cm-1": 375, "part_pm_per_V": -0.37, "kinetic_energy": "71% on P and 29% on Ga"}, {"frequency_cm-1": 258, "part_pm_per_V": 0.36, "kinetic_energy": "73% on S and 26% on Zn"}]}, "r_pm_per_V": {"r33": -1.82, "r22": 1.25, "r51": 1.06, "r13": 0.96}, "electrons_parts_pm_per_V": {"r33": -2.28, "r22": 1.36, "r51": 0.97, "r13": 0.93}, "ions_parts_pm_per_V": {"r33": 0.45, "r22": -0.12, "r51": 0.09, "r13": 0.03}, "refractive_indices_for_light_polarised": {"across c": 2.711, "along c": 2.653}}, "ground_state": {"method": "r²SCAN", "program": "dft", "energy_above_hull_meV_per_atom": 25, "magnetic_order": "none"}, "notes_on_the_results": {"notes": ["The electrons' response keeps r²SCAN's own gap, which is about 2.3 eV on its k-mesh, though a mesh can miss the band edges. The cell is clamped, as above its acoustic resonances, so the part that a piezoelectric strain adds is left out.", "The product n³r is largest for about the same light and field as r.", "The ratio of n³r to the clamped permittivity along the field is largest for about the same light and field as r."]}, "run_times": {"this_property": ["r²SCAN DFPT Raman tensors and χ⁽²⁾ with their ground state (4 atoms, 6×6×6 k-mesh, 12×12×12 k-mesh for the density and further k-points of its own for the field's response): 69 s on 16 vCPUs (AMD EPYC).", "r²SCAN DFPT Γ-point phonons, permittivity and Born charges with their ground state (4 atoms, 196 k-points, further k-points of its own for the field's response): 31 s on 4 vCPUs (AMD EPYC).", "Together these used 20 vCPU-minutes."]}}